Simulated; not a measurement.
{"material": "amorphous B₄₅Zn₂₂Al₁₇Ca₁₆ oxide", "family": "silicate glasses and oxynitrides", "design": {"base": "B", "second": "Al", "second_percent": 17, "third": "Ca", "third_percent": 16, "fourth": "Zn", "fourth_percent": 22, "nitrogen": 0}, "nominal_atomic_percent": {"Al": 7.36, "B": 19.48, "Ca": 6.93, "O": 56.71, "Zn": 9.52}, "method": "One cell of this glass, which learned potentials quenched from the melt and DFT then relaxed. One cell's values scatter about the glass's. Springs kept the hot anions from pairing. So fast a quench leaves more disorder than a real glass has, and the composition may really crystallise or unmix. VASP then calculated the cells in r²SCAN+rVV10 at one k-point, without spin. A cell counts as relaxed if no force is over 0.15 eV/Å. A learned potential proposes how the ions follow a strain or a field, and directions in which it slides are pinned. That can leave one cell's modulus a fifth too high. The moduli are Voigt's averages, an upper bound. Neighbours are counted within 1.32 times the cation's usual distance to its three nearest anions, and their means are over the cations. The mean bond length averages each kind of bond's median. The formation energy is from the elements' crystals and molecules, whose runs had their own cutoff and k-meshes, with no correction. The electrons' responses are plain r²SCAN's. The spectrum is of independent electrons on a finer mesh, with the empty bands raised by HSE06's shift. Tauc's line is fitted where α is 30,000 to 200,000 per cm, and no gap is given where it ends well below the cells' lowest transitions. The index is at 633 nm, from ε∞ in a finite field, with that spectrum's dispersion.", "check_against_measurements": {"summary": "Against measurements on dense films and bulk glasses of oxides and oxynitrides, this method's mean error, and its root-mean-square error in a change, were: density 1% low and 5% (45 cases); Young's modulus 18% low and 21% (29 cases); index 1% high and 3% (34 cases); dielectric constant κ 3% low and 37% (76 cases); Tauc gap 13% low and 23% (31 cases, and 1 with no value). Over amorphous materials of all sorts, they were 1% high and 2% for 50 bond lengths, and 1% high and 13% for 53 coordination numbers. No formation energy or thermal conductivity was compared.", "properties": {"density": {"bar": "met", "least_change_taken_as_resolved": "12%"}, "Young's modulus": {"bar": "missed, with an error in a change of 21% (23% among films), against a bar of 11% and 64% for predicting no change", "least_change_taken_as_resolved": "26%"}, "refractive index": {"bar": "missed, with an error in a change of 4.1% among films, against a bar of 3.5% and 19% for predicting no change", "least_change_taken_as_resolved": "7%"}, "dielectric constant κ": {"bar": "missed, with an error in a change of 37% (45% among films), against a bar of 15% and 90% for predicting no change", "least_change_taken_as_resolved": "57%"}, "Tauc gap": {"bar": "missed, with an error in a change of 23%, against a bar of 9% and 39% for predicting no change", "least_change_taken_as_resolved": "26%"}, "mean bond length": {"bar": "missed, with an error in a change of 2.7% among films, against a bar of 2% and 22% for predicting no change", "least_change_taken_as_resolved": "4%"}, "mean coordination number": {"bar": "missed, with an error in a change of 13% (15% among films), against a bar of 10% and 69% for predicting no change", "least_change_taken_as_resolved": "17%"}}}, "atoms_in_the_cell": {"Al": 7, "B": 19, "Ca": 7, "O": 56, "Zn": 10}, "density_g_per_cm3": 3.045, "youngs_modulus_gpa": 60.381, "mean_coordination": 4.093, "mean_bond_length_angstrom": 1.857, "formation_energy_ev_per_atom": -2.592, "static_dielectric_constant": 7.441, "refractive_index": 1.634, "tauc_gap_ev": 4.956, "bulk_modulus_gpa": 54.545, "shear_modulus_gpa": 22.95, "electronic_dielectric_constant": 2.625, "hse06_gap_between_levels_at_gamma_ev": 5.118, "failures": [], "structure_from_the_learned_potential": {"cubic_cell_side_angstrom": 10.678, "positions_angstrom": {"Al": [[8.997, 2.521, 1.553], [8.624, 6.938, 9.172], [3.999, 1.868, 3.736], [8.657, 4.479, 7.056], [6.058, 7.194, 9.949], [2.305, 3.664, 1.658], [4.723, 2.507, 0.968]], "B": [[1.689, 6.363, 5.399], [8.823, 8.794, 5.319], [0.861, 3.938, 10.207], [10.567, 0.72, 5.27], [4.332, 10.107, 6.432], [10.246, 9.92, 7.046], [2.925, 0.985, 9.956], [2.009, 7.968, 2.119], [2.041, 0.685, 4.943], [6.826, 2.55, 7.577], [5.96, 8.215, 2.219], [0.025, 4.842, 1.763], [6.861, 3.59, 2.951], [7.504, 3.16, 5.272], [9.496, 1.596, 9.574], [4.93, 1.994, 6.376], [3.87, 7.042, 9.286], [6.338, 1.455, 9.73], [0.086, 3.237, 8.1]], "Ca": [[3.826, 9.47, 0.667], [3.925, 3.834, 8.98], [0.759, 3.458, 4.402], [7.551, 5.987, 2.029], [2.769, 8.68, 4.635], [0.272, 9.609, 10.313], [4.162, 5.81, 3.131]], "O": [[1.673, 8.116, 0.789], [10.324, 3.469, 2.163], [2.532, 6.929, 8.985], [0.923, 10.525, 4.821], [7.317, 2.694, 3.964], [8.025, 9.779, 4.792], [2.973, 1.787, 8.849], [0.54, 5.651, 5.039], [5.259, 1.772, 2.46], [8.955, 6.081, 7.668], [1.883, 1.72, 5.819], [4.908, 0.644, 6.657], [8.476, 0.928, 2.083], [5.859, 2.668, 10.245], [8.956, 2.551, 10.437], [6.931, 1.377, 8.507], [10.071, 7.655, 9.736], [7.358, 2.21, 6.253], [3.903, 4.043, 0.972], [3.068, 9.853, 6.937], [9.975, 0.455, 6.474], [0.147, 4.948, 0.146], [2.918, 6.239, 4.916], [10.432, 2.004, 8.652], [1.4, 5.07, 2.211], [1.53, 3.017, 0.214], [4.635, 2.534, 5.197], [9.744, 5.821, 2.137], [6.067, 7.616, 0.999], [7.548, 3.559, 1.728], [6.033, 4.594, 3.163], [7.534, 3.683, 8.15], [1.112, 8.115, 3.132], [6.148, 7.433, 3.325], [9.07, 7.604, 4.747], [7.958, 4.407, 5.468], [2.685, 2.858, 3.145], [2.259, 10.478, 9.943], [4.873, 9.111, 5.689], [9.24, 0.27, 9.717], [4.512, 8.221, 9.576], [6.316, 0.315, 10.484], [10.218, 3.659, 6.954], [4.77, 5.983, 9.345], [3.358, 7.919, 2.431], [5.759, 9.564, 2.414], [7.505, 5.924, 10.207], [1.347, 7.44, 6.25], [0.968, 4.035, 8.809], [9.411, 8.887, 6.633], [10.053, 1.66, 4.466], [5.38, 2.848, 7.407], [3.139, 0.364, 4.19], [7.315, 8.175, 9.08], [0.592, 9.767, 7.905], [3.678, 1.216, 0.414]], "Zn": [[6.261, 9.028, 4.478], [8.364, 0.873, 4.015], [10.458, 6.854, 3.528], [6.647, 0.466, 1.765], [7.48, 3.991, 10.076], [1.96, 0.718, 7.611], [0.941, 6.705, 10.335], [2.079, 8.394, 7.783], [10.134, 6.866, 6.388], [7.607, 10.016, 9.31]]}}, "structure_relaxed_by_dft": {"cubic_cell_side_angstrom": 10.665, "positions_angstrom": {"Al": [[8.988, 2.515, 1.567], [8.621, 6.925, 9.168], [4.022, 1.887, 3.713], [8.653, 4.482, 7.028], [6.059, 7.174, 9.935], [2.281, 3.642, 1.631], [4.714, 2.508, 0.938]], "B": [[1.696, 6.365, 5.422], [8.788, 8.8, 5.351], [0.803, 3.901, 10.197], [10.578, 0.705, 5.239], [4.339, 10.092, 6.448], [10.213, 9.918, 7.062], [2.912, 0.989, 9.936], [2.017, 7.974, 2.137], [2.078, 0.701, 4.932], [6.852, 2.537, 7.562], [5.944, 8.193, 2.22], [0.012, 4.851, 1.765], [6.814, 3.571, 2.909], [7.48, 3.178, 5.248], [9.478, 1.576, 9.556], [4.954, 1.989, 6.366], [3.861, 7.019, 9.288], [6.332, 1.429, 9.699], [0.056, 3.217, 8.055]], "Ca": [[3.839, 9.471, 0.657], [3.952, 3.842, 8.933], [0.75, 3.472, 4.414], [7.531, 5.979, 2.037], [2.77, 8.683, 4.657], [0.278, 9.599, 10.306], [4.117, 5.8, 3.121]], "O": [[1.675, 8.116, 0.807], [10.289, 3.488, 2.202], [2.518, 6.901, 8.997], [0.97, 10.509, 4.821], [7.302, 2.709, 3.94], [7.985, 9.784, 4.826], [2.948, 1.812, 8.84], [0.539, 5.666, 5.058], [5.274, 1.794, 2.431], [8.96, 6.065, 7.67], [1.904, 1.739, 5.808], [4.914, 0.645, 6.665], [8.46, 0.925, 2.098], [5.862, 2.647, 10.216], [8.974, 2.534, 10.439], [6.953, 1.353, 8.483], [10.067, 7.654, 9.726], [7.371, 2.208, 6.224], [3.852, 4.017, 0.889], [3.064, 9.854, 6.939], [9.963, 0.441, 6.428], [0.112, 4.931, 0.156], [2.925, 6.234, 4.932], [10.369, 1.986, 8.591], [1.408, 5.073, 2.187], [1.442, 2.962, 0.23], [4.674, 2.523, 5.177], [9.729, 5.848, 2.134], [6.049, 7.596, 0.996], [7.534, 3.553, 1.7], [5.965, 4.566, 3.099], [7.569, 3.662, 8.143], [1.13, 8.103, 3.163], [6.129, 7.404, 3.328], [9.065, 7.621, 4.768], [7.909, 4.436, 5.458], [2.694, 2.862, 3.125], [2.266, 10.454, 9.911], [4.875, 9.083, 5.716], [9.225, 0.248, 9.707], [4.505, 8.202, 9.568], [6.292, 0.28, 10.442], [10.207, 3.648, 6.89], [4.777, 5.963, 9.334], [3.372, 7.938, 2.447], [5.766, 9.55, 2.421], [7.505, 5.915, 10.201], [1.367, 7.451, 6.273], [0.905, 4.02, 8.8], [9.36, 8.883, 6.682], [10.077, 1.638, 4.415], [5.403, 2.845, 7.401], [3.181, 0.379, 4.182], [7.307, 8.146, 9.056], [0.588, 9.781, 7.907], [3.668, 1.211, 0.414]], "Zn": [[6.241, 8.997, 4.48], [8.346, 0.883, 4.042], [10.436, 6.863, 3.543], [6.649, 0.449, 1.733], [7.497, 3.977, 10.077], [1.946, 0.734, 7.594], [0.933, 6.685, 10.36], [2.086, 8.406, 7.821], [10.139, 6.89, 6.419], [7.602, 9.987, 9.242]]}}, "run_times": ["melt and quench on the learned potential PET-MAD-S 1.6 (with VASP's single points, to correct its pressure), 6 runs (97 to 102 atoms): 5,759 to 9,023 s each on 4 vCPUs (AMD EPYC).", "r²SCAN+rVV10 relaxation in VASP, 6 runs (97 to 102 atoms): 455 to 2,091 s each on 16 vCPUs (AMD EPYC, Intel Xeon).", "r²SCAN response to a field in VASP, 4 runs (97 to 102 atoms): 1,393 to 2,448 s each on 16 vCPUs (AMD EPYC, Intel Xeon).", "r²SCAN+rVV10 force constants in VASP, 4 runs (97 to 102 atoms): 1,008 to 1,503 s each on 16 vCPUs (AMD EPYC, Intel Xeon).", "r²SCAN+rVV10 elastic constants in VASP, 6 runs (97 to 102 atoms): 1,540 to 2,767 s each on 16 vCPUs (AMD EPYC, Intel Xeon).", "HSE06 levels in VASP, 4 runs (97 to 102 atoms): 170 to 220 s each on 16 vCPUs (AMD EPYC).", "r²SCAN optical spectrum in VASP, 4 runs (97 to 102 atoms): 462 to 792 s each on 16 vCPUs (AMD EPYC)."]}